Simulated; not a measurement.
{"formula": "NaCHN4·H2O", "space_group": "Pmma", "property": "band gap", "method": {"name": "HSE06, without phonons or spin–orbit coupling, but for the values that name the coupling", "program": "dft"}, "notes": ["Coordinates of k are in the reciprocal axes of the conventional cell."], "structure": {"cell": {"a": 6.236, "b": 5.798, "c": 5.548}, "sites": [["Na", "2a", 0, 0, 0], ["C", "2f", 0.25, 0.5, 0.006], ["O", "2e", 0.25, 0, 0.6819], ["N", "4k", 0.25, 0.31, 0.1411], ["N", "4k", 0.25, 0.3877, 0.3692], ["H", "2f", 0.25, 0.5, 0.8111], ["H", "4k", 0.25, 0.1356, 0.5757]], "relaxed_in": "r²SCAN+rVV10", "starting_structure": "a measured one from the Crystallography Open Database"}, "values": {"band_gap_eV": 6.08, "gap_type": "direct", "valence_top_at": "zone-boundary point k = (0, 0.5, 0)", "conduction_bottom_at": "zone-boundary point k = (0, 0.5, 0)", "least_direct_gap_eV": 6.08, "band_gap_with_spin_orbit_eV": 6.08}, "ground_state": {"method": "r²SCAN+rVV10", "program": "dft", "energy_above_hull_meV_per_atom": 197, "band_gap_eV": 5.05, "magnetic_order": "none"}, "notes_on_the_results": {"notes": ["The valence bands are as high at Γ, to within 0.01 eV.", "Spin–orbit coupling doesn't change the gap in r²SCAN on this structure, and so is taken not to change HSE06's.", "The remaining notes are on the crystal's structure and ground state.", "Its volume ends 6% smaller than in the measured structure from which it began. The calculation leaves out thermal and zero-point expansion."], "on_the_method": {"known_error": "In our tests on 19 crystals other than halides to which it gave over 6 eV, HSE06 missed the measured gap, mostly an edge of absorption, by 0.65 eV on average, and was usually too narrow."}}, "run_times": {"this_property": ["HSE06 single point with band energies (20 atoms, 36 k-points, bands at 2 k-points): 15 s on 16 vCPUs (AMD EPYC).", "r²SCAN single point, 2 runs (20 atoms): 8 s (48 k-points) and 13 s (200 k-points) on 4 vCPUs (AMD EPYC).", "r²SCAN single point with band energies (20 atoms, 48 k-points, bands at 84 k-points): 8 s on 16 vCPUs (AMD EPYC).", "r²SCAN single point with band energies, 2 runs (20 atoms, 48 k-points): 9 s (bands at 16 k-points) and 10 s (bands at 13 k-points) on 4 vCPUs (AMD EPYC).", "r²SCAN+SOC single point with band energies (20 atoms, 48 k-points, with a search for the band edges over many further k-points): 7 s on 16 vCPUs (AMD EPYC).", "Together these used 11 vCPU-minutes.", "Of these, the runs added for a study of the band edges with spin–orbit coupling (methods run: r²SCAN, r²SCAN+SOC) used 6.7 vCPU-minutes.", "A calculation may also rest on runs that weren't added for it."]}}